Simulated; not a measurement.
{"formula": "Cs2Ag2PaTe4", "space_group": "C2/m", "property": "magnetic ground state among collinear orders", "method": {"name": "r²SCAN+rVV10", "program": "dft", "known_error": "On compounds of Ce, Yb and the actinides in our tests, it told rightly whether a magnet has a net moment or is an antiferromagnet in 29 of 41, and gave moments to 30 of 43 that have no magnetic order. Its competing phases and elements may have used any of our builds. Put on one zero, their energies agreed within 0.13 meV per atom in nine of ten, but about one magnetic run in fifty ended in another state."}, "notes": ["The moments are spins alone, and a site's is that within a sphere whose radius is about 0.4 of its atom's shortest bond.", "The values with spin–orbit coupling rest on a further run, with no atom moved and the spins started along c. All the others leave it out.", "Few compounds of Pa have been made, so a missing competing phase is likelier than usual.", "A partly filled 5f shell has several states in r²SCAN, and a calculation can end in one that is up to 0.1 eV per atom above the lowest, with another gap and another ranking of the magnetic orders.", "The moments on protactinium are the spins alone, without the orbital moment, which opposes the spin and is usually as large or larger. The real moments on protactinium, and their order, may be quite different, or they may vanish.", "The fillings of the 5f orbitals in these states weren't compared, so some of the difference between them may not be a coupling of the spins.", "With moments on an open 5f shell, the gap in r²SCAN+rVV10 was typically one to two thirds of HSE06's in our tests, both without spin–orbit coupling, which may narrow them.", "With spin–orbit coupling a gap in r²SCAN+rVV10 is usually too narrow, so it needn't be nearer the real one than the gap without."], "caution": "Some of these results are doubtful; see the notes after them.", "structure": {"cell": {"a": 16.547, "b": 4.557, "c": 8.921, "beta": 108.77}, "sites": [["Cs", "4i", 0.1352, 0, 0.5688], ["Ag", "4i", 0.3163, 0, 0.0139], ["Pa", "2a", 0, 0, 0], ["Te", "4i", 0.1933, 0, 0.1827], ["Te", "4i", 0.4849, 0, 0.2297]], "relaxed_in": "r²SCAN+rVV10", "starting_structure": "a calculated one from the Alexandria database"}, "values": {"magnetic_order": "antiferromagnetic", "kind_of_order_is_decided_in_this_method": true, "net_moment_μB_per_formula_unit": 0.0, "site_moments_μB": {"Pa": [1.08, -1.08]}, "with_spin_orbit": {"sizes_of_spin_moments_μB": {"Pa": 0.98}}, "without_it_on_the_same_k_points": {"sizes_of_spin_moments_μB": {"Pa": 1.08}}, "list_of_orders": [{"order": "the ground state's order (spins opposed in all of the Pa–Pa pairs at 4.51 Å, half at 8.54 Å and all at 8.99 Å)", "energy_meV_per_magnetic_atom": -62}, {"order": "spins opposed in all of the Pa–Pa pairs at 4.51 Å, half at 8.54 Å and none at 8.99 Å", "energy_meV_per_magnetic_atom": -62}, {"order": "spins opposed in none of the Pa–Pa pairs at 4.51 Å, all at 8.54 Å and all at 8.99 Å", "energy_meV_per_magnetic_atom": -0.5}, {"order": "spins opposed in none of the Pa–Pa pairs at 4.51 Å, all at 8.54 Å and none at 8.99 Å", "energy_meV_per_magnetic_atom": -0.4}, {"order": "parallel spins", "energy_meV_per_magnetic_atom": 0}]}, "ground_state": {"method": "r²SCAN+rVV10", "program": "dft", "energy_above_hull_meV_per_atom": 0}, "notes_on_the_results": {"notes": ["By their coarse meshes of k-points, the list's energies can be several meV off.", "Spins are opposed in all of the Pa–Pa pairs at 4.56 Å. The spins form alternating (1 1 −1) layers, 4.0 Å apart.", "This is the lowest state found from seven collinear starts. The list's distances and energies, per Pa, are from rougher runs with fewer k-points, on the structure relaxed from parallel spins. With the two compared states relaxed and with the full k-points, this state lies 70 meV per Pa below parallel spins. The list leaves out further states, from −0.1 up. In the list, the state at 0 is a metal.", "The ground state's band edges weren't searched for again with spin–orbit coupling, so its gap with that may be too wide."]}}